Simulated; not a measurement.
{"formula": "Ca3RhC4", "space_group": "C2/m", "property": "orbital make-up of the electronic states", "method": {"name": "r²SCAN, with Löwdin's projections of the states", "program": "our DFT code", "known_error": "In our tests on 61 crystals, our DFT code and VASP agreed within 0.05 eV on a centre and 1 point on a share nine times in ten, but another choice of orbitals often changes a share by 10 to 60% of itself, and typically moves a centre by 0.1 eV, or by 0.3 for an early metal's d and 0.7 for a metal's p."}, "notes": ["Our DFT code projects the states on free atoms' orbitals, made orthogonal by Löwdin's method, and our own script averages over energy, so counts and shares are approximate.", "A shell's centre is the mean energy of the middle 80% of its filled states, over all its element's atoms, and its marks are the means around their 10% and 90% points. Its count includes its share of the bonds, so a formally empty shell has one too.", "Energies are from the Fermi level, and states are counted down to −12 eV, or −17 for C 2p. A shell may have gaps between its marks, so its centre is a mean and needn't be a level. Weight in a distant band can pull a mark far out, and the centre too.", "Densities of states are of both spins, and are converged to about 5%, except beside narrow peaks and in dips. Those at the Fermi level are averaged over about 0.1 eV, so beside a steep edge they take in its tail.", "The rest of the states lies in shells that aren't named, such as most elements' outer s, or in no orbital, as between the atoms. Most metals' empty p shells aren't projected on, so their neighbours' counts and shares take in part of that weight.", "The empty d shell of Ca is projected on for the shares, and not for the counts.", "The d shell of Ca is wide enough to take in part of the neighbours' states, so its weight at the Fermi level can be too high."], "caution": "The crystal's structure or ground state is in some doubt; see the notes after the results.", "structure": {"cell": {"a": 15.53, "b": 3.637, "c": 4.693, "beta": 104.33}, "sites": [["Ca", "2a", 0, 0, 0], ["Ca", "4i", 0.1696, 0, 0.7112], ["Rh", "2d", 0, 0.5, 0.5], ["C", "4i", 0.3386, 0, 0.8289], ["C", "4i", 0.3984, 0, 0.6806]], "relaxed_in": "r²SCAN", "starting_structure": "a calculated one from the Alexandria database"}, "values": {"filled_shells": {"Rh 4d": {"electrons_per_atom": 8.5, "centre_eV": -2.64, "lower_mark_eV": -5.8, "upper_mark_eV": -1.7}, "C 2p": {"electrons_per_atom": 3.4, "centre_eV": -5.16, "lower_mark_eV": -10.1, "upper_mark_eV": -2.4}}, "states_at_the_fermi_level_per_eV_per_atom": 0.27, "mean_states_per_eV_per_atom_in_ranges_from_the_fermi_level": {"−1.5 to 0 eV": 0.12, "−0.3 to 0 eV": 0.26, "0 to 0.3 eV": 0.26, "0 to 1.5 eV": 0.34}, "shares_at_the_fermi_level_percent": {"C 2p": 40, "Ca 3d": 36, "Rh 4d": 9, "the rest": 15}, "states_at_the_fermi_level_per_eV_per_atom_of_its_element": {"Ca 3d": 0.26, "Rh 4d": 0.19, "C 2p": 0.21}}, "ground_state": {"method": "r²SCAN", "program": "our DFT code", "energy_above_hull_meV_per_atom": 36, "magnetic_order": "none"}, "notes_on_the_results": {"notes": ["Within 1.5 eV of the Fermi level the density of states, per eV and atom and averaged over about 0.1 eV, is highest (0.64) at the upper end of that range. Within 1.5 eV of the Fermi level it is lowest (0.024) at −0.70 eV.", "The remaining notes are on the crystal's structure and ground state.", "Started from a learned potential's guess instead, DFT relaxes the crystal into another form, with space group C2/m and 16.04 Å³ per atom, which is 13 meV per atom lower.", "Another structure of this formula, one from OQMD in space group C2/m too, with much the same sites, lies 13 meV per atom below the crystal."]}, "run_times": {"this_property": ["Our DFT code, r²SCAN single point with density of states, 2 runs (8 atoms, 800 k-points, 5,415-point k-mesh for the density of states): 32 to 39 s each on 16 vCPUs (AMD EPYC).", "Of these, the runs added for the analysis of the shells (methods run: r²SCAN) used 8.5 vCPU-minutes.", "Of these, the runs added for the analysis of the Fermi level (methods run: r²SCAN) used 10 vCPU-minutes.", "A calculation may also rest on runs that weren't added for it."]}}